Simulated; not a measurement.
{"formula": "KAgZrS3", "space_group": "P2_1/m", "property": "effective masses", "method": {"name": "r²SCAN without spin–orbit coupling or phonons, as the bare bands' conductivity masses, averaged over each edge's carriers at 300 K", "program": "The DFT code and BoltzTraP2 26.3.1", "known_error": "In our tests against HSE06 with spin–orbit coupling, r²SCAN's mean masses were 8% off for the electrons of 12 semiconductors and 13% off for the holes of nine, which were mostly too light."}, "notes": ["A carrier's mass is the harmonic mean over directions.", "The distance to the next band is the least at one k-point, among the states within 0.1 eV of the edge.", "Values are capped at 50 mₑ. A heavier mass is only rough, and the interpolation's noise can make it far too light.", "Coordinates of k are in the reciprocal axes of the conventional cell.", "The remaining notes are on the crystal's structure and ground state.", "r²SCAN puts Cu's and Ag's filled d levels too high, so such a compound's gap is typically 0.6 to 1.1 eV too narrow, and can close."], "values": {"electron_mass_mₑ": 1.0, "electron_masses_by_direction_mₑ": {"along b": 0.49, "at 2° from the normal to the bc plane": 1.5, "at 2° from c": 4.5}, "electron_density_of_states_mass_mₑ": 1.3, "effective_density_of_conduction_states_at_300_K_per_cm3": 3.9e+19, "conduction_bottom_at": "zone-boundary point k = (0, 0, 0.5)", "distance_to_the_next_conduction_band_eV": 0.2, "hole_mass_mₑ": 1.1, "hole_masses_by_direction_mₑ": {"along b": 0.5, "along [101]": 1.6, "at 6° from [10−1]": "over 50"}, "hole_density_of_states_mass_mₑ": 2.1, "effective_density_of_valence_states_at_300_K_per_cm3": 7.8e+19, "valence_top_at": "Γ", "distance_to_the_next_valence_band_eV": 0.36}, "structure": {"cell": {"a": 8.339, "b": 3.86, "c": 9.355, "beta": 108.72}, "sites": [["K", "2e", 0.2322, 0.25, 0.2644], ["Ag", "2e", 0.0746, 0.25, 0.6065], ["Zr", "2e", 0.6834, 0.25, 0.1568], ["S", "2e", 0.1237, 0.25, 0.8817], ["S", "2e", 0.5361, 0.25, 0.8603], ["S", "2e", 0.7423, 0.25, 0.439]], "relaxed_in": "r²SCAN", "starting_structure": "a calculated one from the Alexandria database"}, "ground_state": {"method": "r²SCAN", "program": "dft", "energy_above_hull_meV_per_atom": 0, "magnetic_order": "none"}, "notes_on_the_results": {"notes": ["Holes, whose edge lies at Γ: 0.50 mₑ along b, 1.59 along [101] and 51 at 6° from [10−1], with a harmonic mean of 1.14. Their density-of-states mass, with all bands and valleys, is 2.13 mₑ. At the edge's own wavevector, the next band lies 0.49 eV lower. Among the states within 0.1 eV of the edge, that vertical distance falls to about 0.36 eV."]}, "run_times": {"this_property": ["r²SCAN single point with band energies (12 atoms, 36 k-points, bands at 55 k-points): 16 s on 4 vCPUs (Intel Xeon).", "r²SCAN single point with band energies, 5 runs (12 atoms, 36 k-points): from 7 s (bands at 254 k-points) to 20 s (bands at 320 k-points) on 16 vCPUs, summing to 54 s.", "BoltzTraP2, band interpolation and Boltzmann transport (12 atoms, 4 bands, 489 irreducible k-points): 25 s on 4 vCPUs (AMD EPYC).", "Together these used 17 vCPU-minutes."]}}